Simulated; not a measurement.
{"formula": "VF5", "space_group": "Pnma", "property": "effective masses", "method": {"name": "r²SCAN+rVV10 without spin–orbit coupling or phonons, as the bare bands' conductivity masses, averaged over each edge's carriers at 300 K", "program": "The DFT code and BoltzTraP2 26.3.1"}, "notes": ["A carrier's mass is the harmonic mean over directions.", "The distance to the next band is the least at one k-point, among the states within 0.1 eV of the edge.", "Values are capped at 50 mₑ. A heavier mass is only rough, and the interpolation's noise can make it far too light.", "Coordinates of k are in the reciprocal axes of the conventional cell.", "The remaining notes are on the crystal's structure and ground state.", "A crystal with this formula and space group has been made, but this one began from another, predicted structure, and needn't have the same arrangement of atoms.", "The gap of a halide in r²SCAN+rVV10 is typically 25 to 35% too narrow, by our tests."], "caution": "Some of these results are doubtful; see the notes after them.", "structure": {"cell": {"a": 5.124, "b": 8.302, "c": 7.693}, "sites": [["V", "4c", 0.2347, 0.25, 0.0643], ["F", "4c", 0.0343, 0.25, 0.531], ["F", "4c", 0.0572, 0.25, 0.879], ["F", "4c", 0.4295, 0.25, 0.2943], ["F", "8d", 0.234, 0.0443, 0.1025]], "relaxed_in": "r²SCAN+rVV10", "starting_structure": "a calculated one from the Materials Project"}, "values": {"electron_mass_mₑ": 4.9, "electron_masses_by_direction_mₑ": {"along a": 2.4, "along c": 5.2, "along b": "over 50"}, "electron_density_of_states_mass_mₑ": 8.4, "effective_density_of_conduction_states_at_300_K_per_cm3": 6.1e+20, "conduction_bottom_at": "Γ", "distance_to_the_next_conduction_band_eV": 0.0, "hole_mass_mₑ": 29, "hole_masses_by_direction_mₑ": {"along b": 14, "along a": 47, "along c": "over 50"}, "hole_density_of_states_mass_mₑ": 28, "effective_density_of_valence_states_at_300_K_per_cm3": 3.7e+21, "valence_top_at": "near k = (0.25, 0, 0)", "distance_to_the_next_valence_band_eV": 0.0}, "ground_state": {"method": "r²SCAN+rVV10", "program": "dft", "energy_above_hull_meV_per_atom": 10, "magnetic_order": "none"}, "notes_on_the_results": {"notes": ["Electrons, whose edge lies at Γ: 2.37 mₑ along a, 5.16 along c and 570 along b, with a harmonic mean of 4.85. Their density-of-states mass, with all bands and valleys, is 8.36 mₑ. At the edge's own wavevector, the next band lies 0.01 eV higher. Among the states within 0.1 eV of the edge, that vertical distance falls to zero.", "Holes, whose edge lies at a point near k = (0.25, 0, 0): 14.1 mₑ along b, 47.3 along a and 100 along c, with a harmonic mean of 29.4. Their density-of-states mass, with all bands and valleys, is 27.7 mₑ. At the edge's own wavevector, the next band lies 0.02 eV lower. Among the states within 0.1 eV of the edge, that vertical distance falls to zero.", "The remaining notes are on the crystal's structure and ground state.", "The crystal lies 10 meV per atom above another structure of this formula, a measured one (COD 1533109) in space group Pnma too but with its atoms arranged differently."], "on_the_method": {"known_error": "We have no test on bands as narrow as its electrons' and holes', whose masses depend strongly on the functional, and whose real carriers often hop as small polarons."}}, "run_times": {"this_property": ["r²SCAN+rVV10 single point with band energies, 4 runs (24 atoms, 45 k-points): from 9 s (bands at 39 k-points) to 24 s (bands at 320 k-points) on 16 vCPUs (AMD EPYC), summing to 72 s.", "r²SCAN+rVV10 single point with band energies (24 atoms, 45 k-points, bands at 2 k-points): 12 s on 4 vCPUs (AMD EPYC).", "BoltzTraP2, band interpolation and Boltzmann transport (24 atoms, 14 bands, 196 irreducible k-points): 5 s on 4 vCPUs (AMD EPYC).", "Together these used 20 vCPU-minutes."]}}